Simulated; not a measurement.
{"formula": "KAuSn3", "space_group": "I4mm", "property": "Mössbauer parameters", "of": {"nucleus": "119Sn"}, "method": {"name": "r²SCAN", "program": "dft", "known_error": "In our tests its isomer shifts missed 27 measured ones by 0.12 mm/s on average, and its splittings were typically a quarter off, and too large for tin(II)."}, "notes": ["The parameters are for atoms at rest. Velocities are for the γ ray of 23.87 keV. The splitting has the sign of eQVzz, for the excited level's tabulated quadrupole moment Q of −132 mb (Stone, IAEA, INDC(NDS)-0833, 2021). A site's number counts its element's sites in the structure's order.", "The isomer shift is against CaSnO₃ or SnO₂, from the density at the nucleus by a straight line that is fitted to the measured shifts of 27 sites. How well it ranks similar crystals hasn't been tested.", "Spin–orbit coupling is left out, which can move the gradients at and beside Au and Sn. In our tests it moved some heavy elements' by next to nothing, and Bi's in Bi₂Se₃ by over half.", "Where the asymmetry is near 1, the signs and Vzz's axis say little."], "structure": {"cell": {"a": 4.935, "c": 11.639}, "sites": [["K", "2a", 0, 0, 0], ["Au", "2a", 0, 0, 0.3692], ["Sn", "2a", 0, 0, 0.6027], ["Sn", "4b", 0, 0.5, 0.2561]], "relaxed_in": "r²SCAN", "starting_structure": "a calculated one from the Alexandria database"}, "values": {"sites": {"Sn1": {"isomer_shift_mm_per_s": 2.2, "quadrupole_splitting_mm_per_s": 0.84, "Vzz_1e21_V_per_m2": -10.2, "asymmetry": 0, "Vzz_axis": "along c (towards a neighbouring Au)"}, "Sn2": {"isomer_shift_mm_per_s": 2.45, "quadrupole_splitting_mm_per_s": 0.98, "Vzz_1e21_V_per_m2": -10.4, "asymmetry": 0.94, "Vzz_axis": "along c"}}, "mean_isomer_shift_mm_per_s": 2.37}, "ground_state": {"method": "r²SCAN", "program": "dft", "energy_above_hull_meV_per_atom": 0, "magnetic_order": "none"}, "notes_on_the_results": {"notes": ["By Löwdin's projections, Sn1's valence shell holds 1.54 s and 2.83 p electrons, of which the p orbital along the axis of Vzz holds 1.05 electrons, and the two across it 0.89 each on average; Sn2's valence shell holds 1.63 s and 2.66 p electrons, of which the p orbital along the axis of Vzz holds 1.02 electrons, and the two across it 0.82 each on average. These counts move charge from anions to cations, so they compare only between sites with like neighbours, and to about 0.03 electron. In our tests an imbalance of under 0.2 electron followed the gradient poorly. In a few test crystals an s electron was worth about +3.6 mm/s of shift, and a p electron −0.4."]}, "run_times": {"this_property": ["r²SCAN single point with electric field gradients (5 atoms, 3,087 k-points): 19 s on 16 vCPUs (Intel Xeon).", "r²SCAN single point with electric field gradients (5 atoms, 1,600 k-points): 37 s on 4 vCPUs (Intel Xeon).", "r²SCAN single point (5 atoms, 600 k-points): 25 s on 4 vCPUs (Intel Xeon).", "Together these used 9.2 vCPU-minutes."]}}